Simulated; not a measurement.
{"formula": "Na2Cu2ZrS4", "space_group": "C2/m", "property": "phonon spectrum", "method": {"name": "harmonic phonons by finite displacements in r²SCAN", "program": "The DFT code for the forces and phonopy 4.13 for the interpolation, with our own scripts for the force constants and sums", "known_error": "In our tests of r²SCAN on insulators without moments, the highest optical frequency at Γ, without any longitudinal shift, was typically 1.3% from the measured one (91 crystals) and the entropy at 298 K 1.2% (62), with nine in ten within about 6 and 4%, but one soft polar mode was 30% too low."}, "notes": ["The force constants are from frozen waves at 6 distinct wavevectors, on a superlattice that is at least 7 Å across. The softest waves were calculated again with more k-points.", "On a superlattice under 10 Å across the displacements may be off by 5% or more, since it has few of the long waves on which they rest.", "The sums over the modes are given whether or not the crystal survives to each temperature, and leave out anharmonicity and thermal expansion.", "An instability between the calculated wavevectors could be missed, as could a weak one to a uniform strain.", "The Debye temperature is that of a Debye spectrum with the same mean frequency, and can lie far from the usual one, which rests on the sound waves.", "The dispersion's lines are in the reciprocal axes of the conventional cell, and run from Γ up to the wave that doubles the primitive cell. A point with * is interpolated, which is least sure for the lowest branches, and can make a real mode imaginary. On a superlattice under 10 Å across, a low mode with * can be off by half or more, as one was in our test of HfVGe. Without the LO–TO splitting, its longitudinal modes may be too low at ζ = 0, and any interpolated point is less sure.", "Wavevectors q are in the reciprocal axes of the conventional cell.", "The remaining notes are on the crystal's structure and ground state.", "r²SCAN puts Cu's and Ag's filled d levels too high, so such a compound's gap is typically 0.6 to 1.1 eV too narrow, and can close."], "caution": "Some of these results are doubtful; see the notes after them.", "structure": {"cell": {"a": 13.676, "b": 3.728, "c": 7.068, "beta": 112.45}, "sites": [["Na", "4i", 0.138, 0, 0.5591], ["Cu", "4i", 0.32, 0, 0.0116], ["Zr", "2a", 0, 0, 0], ["S", "4i", 0.2045, 0, 0.2008], ["S", "4i", 0.4891, 0, 0.2469]], "relaxed_in": "r²SCAN", "starting_structure": "a calculated one from the Materials Project"}, "values": {"has_imaginary_modes": false, "highest_frequency_cm-1": 342, "optical_frequencies_at_gamma_cm-1": [66, 84, 91, 92, 100, 110, 117, 121, 124, 130, 156, 169, 177, 195, 223, 232, 237, 241, 256, 268, 280, 290, 304, 334], "frequencies_at_zone_boundary_cm-1": {"q = (0, 0, 1/2)": [29, 33, 59, 75, 88, 90, 96, 102, 112, 115, 115, 124, 136, 149, 177, 186, 193, 225, 234, 238, 256, 257, 258, 292, 298, 324, 338], "q = (1, 0, 1/2)": [32, 62, 63, 70, 90, 97, 99, 112, 113, 114, 117, 126, 135, 153, 163, 187, 224, 230, 234, 255, 260, 260, 266, 269, 284, 322, 339], "q = (1, 0, 0)": [52, 52, 59, 69, 88, 99, 101, 109, 110, 110, 116, 118, 130, 158, 170, 172, 218, 223, 234, 255, 257, 258, 278, 294, 294, 301, 331], "q = (1/2, 1/2, 0)": [75, 85, 86, 86, 93, 96, 106, 108, 118, 120, 150, 152, 156, 164, 189, 216, 223, 235, 248, 257, 265, 270, 274, 296, 304, 315, 317], "q = (1/2, 1/2, 1/2)": [80, 83, 86, 87, 90, 95, 101, 112, 117, 121, 153, 160, 162, 167, 175, 218, 233, 235, 247, 259, 262, 269, 286, 286, 297, 310, 314]}, "dispersion_cm-1": {"(ζ, 0, 0)": {"ζ = 0": [0, 0, 0, 66, 84, 91, 92, 100, 110, 117, 121, 124, 130, 156, 169, 177, 195, 223, 232, 237, 241, 256, 268, 280, 290, 304, 334], "ζ = 1/2*": [28, 32, 66, 67, 82, 90, 95, 104, 110, 116, 120, 121, 128, 157, 158, 185, 217, 220, 233, 239, 250, 256, 275, 281, 292, 304, 334], "ζ = 1": [52, 52, 59, 69, 88, 99, 101, 109, 110, 110, 116, 118, 130, 158, 170, 172, 218, 223, 234, 255, 257, 258, 278, 294, 294, 301, 331]}, "(0, ζ, 0)": {"ζ = 0": [0, 0, 0, 66, 84, 91, 92, 100, 110, 117, 121, 124, 130, 156, 169, 177, 195, 223, 232, 237, 241, 256, 268, 280, 290, 304, 334], "ζ = 1/2*": [75, 85, 86, 87, 93, 95, 105, 112, 115, 118, 146, 154, 162, 163, 188, 214, 226, 236, 248, 256, 265, 267, 276, 294, 305, 312, 319], "ζ = 1": [52, 52, 59, 69, 88, 99, 101, 109, 110, 110, 116, 118, 130, 158, 170, 172, 218, 223, 234, 255, 257, 258, 278, 294, 294, 301, 331]}, "(0, 0, ζ)": {"ζ = 0": [0, 0, 0, 66, 84, 91, 92, 100, 110, 117, 121, 124, 130, 156, 169, 177, 195, 223, 232, 237, 241, 256, 268, 280, 290, 304, 334], "ζ = 1/4*": [19, 22, 56, 62, 87, 91, 93, 101, 112, 115, 117, 124, 134, 152, 171, 183, 194, 224, 233, 238, 245, 256, 266, 290, 293, 306, 340], "ζ = 1/2": [29, 33, 59, 75, 88, 90, 96, 102, 112, 115, 115, 124, 136, 149, 177, 186, 193, 225, 234, 238, 256, 257, 258, 292, 298, 324, 338]}}, "density_of_states": {"bin_width_cm-1": 20, "percent_of_modes": [0, 1, 2, 6, 14, 14, 7, 6, 7, 2, 3, 8, 8, 9, 7, 5, 2, 0]}, "mean_frequency_cm-1": 179, "mean_frequency_by_element_cm-1": {"Na": 134, "Cu": 119, "Zr": 145, "S": 240}, "debye_temperature_of_the_mean_frequency_K": 344, "widest_gap_cm-1": 0, "zero_point_energy_meV_per_atom": 33.3, "vibrational_free_energy_meV_per_atom": {"50 K": 33, "100 K": 29, "200 K": 11, "298 K": -18, "600 K": -149, "1000 K": -381}, "vibrational_entropy_J_per_K_mol_atoms": {"50 K": 3.3, "100 K": 10.8, "200 K": 23.6, "298 K": 32.5, "600 K": 49.3, "1000 K": 61.9}, "isochoric_heat_capacity_J_per_K_mol_atoms": {"50 K": 6.9, "100 K": 15.0, "200 K": 21.4, "298 K": 23.2, "600 K": 24.5, "1000 K": 24.8}, "isochoric_specific_heat_at_298_K_J_per_g_K": 0.532, "mean_on_site_force_constant_N_per_m": {"Na": 26, "Cu": 67, "Zr": 138, "S": 118}, "rms_displacement_along_one_axis_at_298_K_Å": {"Na": 0.154, "Cu": 0.12, "Zr": 0.092, "S": 0.095}, "rms_displacement_along_one_axis_at_0_K_Å": {"Na": 0.077, "Cu": 0.052, "Zr": 0.04, "S": 0.051}, "rms_displacement_by_axis_at_298_K_Å": {"Na": {"a": 0.168, "b": 0.15, "c": 0.166}, "Cu": {"a": 0.111, "b": 0.119, "c": 0.132}, "Zr": {"a": 0.093, "b": 0.089, "c": 0.096}, "S": {"a": 0.095, "b": 0.095, "c": 0.096}}}, "ground_state": {"method": "r²SCAN", "program": "dft", "energy_above_hull_meV_per_atom": 1, "magnetic_order": "none"}, "notes_on_the_results": {"notes": ["With so small a gap the electrons are smeared by 0.15 eV, as a metal's are, which can put some of them across it.", "The band gap in r²SCAN is too small for Born charges, so the LO–TO splitting is left out near Γ, and the top of each band of modes may be too low. So may the highest frequency, and any gap between the bands may be too wide or not be real.", "The zone's boundary is listed only where a wave doubles the cell. The softest mode there has 33% of its kinetic energy on S, 33% on Cu and 32% on Zr, and moves the atoms mostly along b. Zr moves furthest.", "The spectrum has no gap wider than 6 cm⁻¹."]}, "run_times": {"this_property": ["r²SCAN single point, 109 runs: from 11 s (9 atoms, 384 k-points) to 67 s (18 atoms, 432 k-points) on 16 vCPUs (AMD EPYC), summing to 53 min.", "phonopy, phonon spectrum and thermal properties from given force constants (9 atoms): 2 s on 4 vCPUs (AMD EPYC).", "phonopy, phonon density of states from given force constants (9 atoms): 1 s on 4 vCPUs (AMD EPYC).", "phonopy, phonon dispersion from given force constants (9 atoms): 1 s on 4 vCPUs (AMD EPYC).", "Together these used 14 vCPU-hours."]}}